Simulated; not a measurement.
{"material": "amorphous Si₀.₈Be₀.₂O₁.₈ on Si", "family": "amorphous insulators on silicon, germanium and other cubic channels", "design": {"channel": "Si", "host": "Si", "guest": "Be", "share": 0.2, "nitrogen": 0}, "what": "one periodic stack of amorphous Si₀.₈Be₀.₂O₁.₈ and Si(001), with two interfaces", "formula": "Be9O97Si124", "method": "A stack is periodic, with two abrupt interfaces on Si(001), and has no native oxide, interlayer, hydrogen or fixed charge. The insulator has just enough extra anions to take the electrons of the faces' cut bonds. The insulator was melted and quenched between the faces by the learned potential PET-MAD, with every mass set to 25 u, under restraints that keep the channel whole, its back bonds free of anions, the anions apart and the film unpolarised. Then r²SCAN relaxed it for up to about eight steps at one k-point, with the channel's inner planes held, and lined up the two sides by the potentials at their atoms. The insulator's edges are medians over 6 cells of the glass alone, which PET-MAD quenched and r²SCAN relaxed. They are from PBE0 with 1/ε∞ of exact exchange, in one snapshot of PET-MAD's zero-point and 300 K vibrations. The channel's edges are HSE06's at r²SCAN's lattice, with the valence edge raised as spin–orbit coupling raises r²SCAN's. The code is our DFT code, but for the channel's lattice and spin–orbit shift and the glass's ε∞, which are VASP's.", "check_against_measurements": {"summary": "This method failed its check, against internal photoemission from one group on 12 channels and photoemission from seven groups on silicon. Between channels, a change in the insulator's conduction edge over the channel's valence edge was 0.68 eV off (root mean square), where 0.5 was allowed and predicting no change gives 0.70. A change of insulator was 0.69 eV off for electrons, against 0.64, and 0.87 for holes, against 0.92. Without silica, both were about twice as far off as predicting no change. Against internal photoemission, the conduction edges of insulators other than silica lay 0.5 eV too low on silicon, on average, and 0.5 eV too high on germanium. Barriers for holes were 0.7 eV too high on average, and Al₂O₃'s and HfO₂'s on silicon 0.9 to 2.3 eV too high. Nine of the alloy channels weren't compared, SiGe among them. The channel's gap, which the barrier for electrons subtracts, is unchecked, as are the density, the permittivity and the bonds.", "properties": {}}, "caveats": ["The potential feels no long-range field, and it sets where the ions near the interface end up, and so the interface's dipole. Melting eight pairs again in r²SCAN moved their mean barriers by up to 0.7 eV, and the standard errors leave that out.", "A stack has a gap if r²SCAN gives it over 0.3 eV at its one k-point. The others are averaged in, and the mean is unsound if they are the majority.", "By our own rule, a cell is partly crystallised if its cations' strongest Bragg peak is over half a perfect crystal's. Glassy ones have 0.15 to 0.4 of it, and some lie between.", "The hybrid's gaps of these glasses can miss those of real films by about 2 eV either way. Silica's is 9.9 eV against a measured 8.9 (Afanas'ev and Stesmans, 2000)."], "against_photoemission": "This very pair wasn't compared. In the check's SiO₂ on Si, the insulator's conduction edge over the channel's valence edge is 0.11 eV below the median of 3 series of measurements (whose values span 0.2 eV), and the barrier for holes is 1.13 eV above the median of 5 series of measurements (whose values span 0.5 eV). This design may miss by another amount.", "this_stack": {"electron_barrier_ev": 2.554, "hole_barrier_ev": 5.619, "r2scan_gap_at_one_k_point_ev": 1.013}, "mean_of_all_stacks": {"electron_barrier_ev": 3.11, "hole_barrier_ev": 5.065, "percent_with_a_gap": 80.0}, "partly_crystallised": false, "strongest_bragg_peak_of_the_cations": 0.231, "mean_atom_of_the_channel_faces": {"bonds_to_insulator_anions": 2.0, "bonds_to_insulator_cations": 0.0, "bonds_along_the_face": 0.0, "share_with_under_four_bonds": 0.125}, "largest_force_left_ev_angstrom": 0.116, "quench_ps": 13.8, "structure_from_learned_potential": {"lattice_angstrom": [[10.88, 0.0, 0.0], [0.0, 10.88, 0.0], [0.0, 0.0, 31.12]], "sites_fractional": [["Si", 0.9727, 0.9613, 0.4347], ["Si", 0.2548, 0.2507, 0.4333], ["Si", 0.9895, 0.4729, 0.433], ["Si", 0.2676, 0.7572, 0.4427], ["Si", 0.4763, 0.9674, 0.4426], ["Si", 0.7685, 0.2779, 0.437], ["Si", 0.4872, 0.457, 0.4312], ["Si", 0.7562, 0.7649, 0.4374], ["Si", 0.1278, 0.3694, 0.3891], ["Si", 0.3733, 0.1096, 0.3955], ["Si", 0.1248, 0.8597, 0.395], ["Si", 0.372, 0.6155, 0.3972], ["Si", 0.625, 0.3578, 0.3868], ["Si", 0.8701, 0.1198, 0.3969], ["Si", 0.6176, 0.8722, 0.3943], ["Si", 0.8701, 0.6201, 0.3957], ["Si", 0.9956, 0.2419, 0.3499], ["Si", 0.2443, 0.9929, 0.3507], ["Si", 0.9962, 0.7427, 0.3503], ["Si", 0.2502, 0.5012, 0.3491], ["Si", 0.492, 0.2359, 0.3483], ["Si", 0.7447, 0.9994, 0.351], ["Si", 0.4961, 0.7433, 0.3512], ["Si", 0.7469, 0.4995, 0.3491], ["Si", 0.125, 0.125, 0.3059], ["Si", 0.375, 0.375, 0.3059], ["Si", 0.125, 0.625, 0.3059], ["Si", 0.375, 0.875, 0.3059], ["Si", 0.625, 0.125, 0.3059], ["Si", 0.875, 0.375, 0.3059], ["Si", 0.625, 0.625, 0.3059], ["Si", 0.875, 0.875, 0.3059], ["Si", 0.0, 0.0, 0.2622], ["Si", 0.25, 0.25, 0.2622], ["Si", 0.0, 0.5, 0.2622], ["Si", 0.25, 0.75, 0.2622], ["Si", 0.5, 0.0, 0.2622], ["Si", 0.75, 0.25, 0.2622], ["Si", 0.5, 0.5, 0.2622], ["Si", 0.75, 0.75, 0.2622], ["Si", 0.125, 0.375, 0.2185], ["Si", 0.375, 0.125, 0.2185], ["Si", 0.125, 0.875, 0.2185], ["Si", 0.375, 0.625, 0.2185], ["Si", 0.625, 0.375, 0.2185], ["Si", 0.875, 0.125, 0.2185], ["Si", 0.625, 0.875, 0.2185], ["Si", 0.875, 0.625, 0.2185], ["Si", 0.0, 0.25, 0.1748], ["Si", 0.25, 0.0, 0.1748], ["Si", 0.0, 0.75, 0.1748], ["Si", 0.25, 0.5, 0.1748], ["Si", 0.5, 0.25, 0.1748], ["Si", 0.75, 0.0, 0.1748], ["Si", 0.5, 0.75, 0.1748], ["Si", 0.75, 0.5, 0.1748], ["Si", 0.125, 0.125, 0.1311], ["Si", 0.375, 0.375, 0.1311], ["Si", 0.125, 0.625, 0.1311], ["Si", 0.375, 0.875, 0.1311], ["Si", 0.625, 0.125, 0.1311], ["Si", 0.875, 0.375, 0.1311], ["Si", 0.625, 0.625, 0.1311], ["Si", 0.875, 0.875, 0.1311], ["Si", 0.0008, 0.0009, 0.0871], ["Si", 0.2491, 0.2506, 0.0866], ["Si", 0.9895, 0.5097, 0.0893], ["Si", 0.2532, 0.7512, 0.0869], ["Si", 0.4964, 0.0023, 0.0879], ["Si", 0.7491, 0.2536, 0.0859], ["Si", 0.5072, 0.4974, 0.0845], ["Si", 0.7509, 0.7466, 0.0855], ["Si", 0.1177, 0.3857, 0.0495], ["Si", 0.3754, 0.1263, 0.0417], ["Si", 0.1295, 0.881, 0.0433], ["Si", 0.384, 0.6287, 0.0425], ["Si", 0.6374, 0.3806, 0.0368], ["Si", 0.8756, 0.1253, 0.0436], ["Si", 0.6197, 0.8754, 0.0448], ["Si", 0.8631, 0.6131, 0.0395], ["Si", 0.9857, 0.2756, 0.0053], ["Si", 0.2741, 0.9835, 0.9964], ["Si", 0.02, 0.727, 0.007], ["Si", 0.2283, 0.5236, 0.0071], ["Si", 0.5259, 0.2244, 0.9992], ["Si", 0.7258, 0.0171, 0.0033], ["Si", 0.4806, 0.7779, 0.9971], ["Si", 0.7724, 0.4498, 0.9702], ["Si", 0.9408, 0.5353, 0.8986], ["O", 0.6977, 0.7019, 0.7782], ["O", 0.2679, 0.4632, 0.9608], ["O", 0.683, 0.0145, 0.6777], ["O", 0.0295, 0.083, 0.6222], ["Si", 0.1691, 0.5627, 0.5086], ["O", 0.499, 0.0545, 0.836], ["O", 0.4314, 0.3602, 0.756], ["Be", 0.495, 0.603, 0.7108], ["O", 0.9534, 0.3964, 0.8768], ["Be", 0.5587, 0.7913, 0.7714], ["O", 0.8198, 0.8698, 0.729], ["Si", 0.5501, 0.335, 0.9147], ["O", 0.1937, 0.3775, 0.8836], ["O", 0.4549, 0.714, 0.7436], ["O", 0.6012, 0.4819, 0.8034], ["O", 0.2546, 0.4455, 0.6179], ["O", 0.4446, 0.8771, 0.8898], ["O", 0.2198, 0.6804, 0.6139], ["O", 0.8844, 0.3722, 0.4442], ["Si", 0.1558, 0.5477, 0.6051], ["Si", 0.1036, 0.1191, 0.9384], ["Be", 0.9788, 0.7755, 0.8639], ["Si", 0.6206, 0.1329, 0.8455], ["O", 0.8027, 0.8022, 0.6262], ["O", 0.3702, 0.3371, 0.4578], ["O", 0.7762, 0.939, 0.9608], ["O", 0.3704, 0.8634, 0.4546], ["O", 0.0288, 0.5266, 0.7214], ["O", 0.516, 0.1657, 0.7092], ["O", 0.4711, 0.2683, 0.9521], ["O", 0.6742, 0.8153, 0.882], ["O", 0.9491, 0.7076, 0.7717], ["O", 0.4357, 0.8367, 0.8059], ["O", 0.2885, 0.9127, 0.7414], ["Si", 0.882, 0.8336, 0.5839], ["O", 0.3747, 0.8781, 0.9832], ["O", 0.3044, 0.1651, 0.7428], ["Si", 0.2182, 0.0465, 0.7396], ["O", 0.0911, 0.2332, 0.9706], ["Si", 0.3082, 0.1112, 0.5655], ["O", 0.6434, 0.7711, 0.6826], ["O", 0.7455, 0.2186, 0.7164], ["O", 0.1496, 0.0673, 0.6938], ["O", 0.6362, 0.2221, 0.6371], ["O", 0.0371, 0.9978, 0.4798], ["Be", 0.2344, 0.5682, 0.7993], ["O", 0.5147, 0.6536, 0.8694], ["O", 0.6126, 0.6154, 0.5527], ["O", 0.0657, 0.5114, 0.4759], ["O", 0.1669, 0.196, 0.4714], ["Si", 0.3443, 0.7933, 0.7652], ["O", 0.0327, 0.5317, 0.6352], ["O", 0.2671, 0.9745, 0.8412], ["O", 0.1185, 0.0411, 0.7799], ["O", 0.2131, 0.6936, 0.4869], ["O", 0.9012, 0.8847, 0.8903], ["Si", 0.072, 0.3054, 0.866], ["O", 0.6656, 0.188, 0.7984], ["O", 0.865, 0.8642, 0.4483], ["O", 0.9043, 0.1499, 0.777], ["O", 0.4344, 0.035, 0.564], ["Si", 0.1088, 0.1003, 0.5068], ["O", 0.2896, 0.5965, 0.8901], ["O", 0.6474, 0.1273, 0.557], ["O", 0.4613, 0.4257, 0.8881], ["O", 0.1353, 0.6373, 0.9958], ["O", 0.2131, 0.0329, 0.5354], ["Si", 0.6148, 0.5075, 0.5909], ["Si", 0.7725, 0.9072, 0.8627], ["Be", 0.1464, 0.9475, 0.8211], ["O", 0.2917, 0.4792, 0.5138], ["O", 0.5356, 0.0243, 0.4866], ["Be", 0.0383, 0.1616, 0.792], ["O", 0.8215, 0.7495, 0.5465], ["O", 0.5996, 0.2406, 0.8786], ["O", 0.8508, 0.6325, 0.6839], ["Si", 0.6852, 0.5453, 0.7681], ["Si", 0.4039, 0.2595, 0.721], ["O", 0.2628, 0.1281, 0.6147], ["Si", 0.3697, 0.3537, 0.5151], ["Si", 0.4066, 0.9409, 0.845], ["O", 0.5771, 0.4884, 0.4695], ["O", 0.5984, 0.912, 0.7506], ["O", 0.5075, 0.3493, 0.5281], ["O", 0.6206, 0.5417, 0.7223], ["O", 0.0234, 0.8003, 0.5933], ["O", 0.0133, 0.1627, 0.5399], ["O", 0.0871, 0.5545, 0.8016], ["O", 0.3703, 0.3212, 0.6748], ["Si", 0.6807, 0.896, 0.7088], ["Si", 0.9112, 0.9073, 0.9436], ["O", 0.8424, 0.2084, 0.5949], ["O", 0.8788, 0.3463, 0.9778], ["Si", 0.1618, 0.0515, 0.6424], ["Be", 0.4707, 0.4436, 0.7904], ["Si", 0.1274, 0.7854, 0.6304], ["O", 0.363, 0.5195, 0.8163], ["O", 0.2314, 0.7056, 0.7804], ["Si", 0.6412, 0.1568, 0.6832], ["O", 0.2283, 0.0442, 0.95], ["O", 0.8365, 0.5457, 0.9358], ["Be", 0.0912, 0.7199, 0.7993], ["Si", 0.5631, 0.0144, 0.5388], ["O", 0.6657, 0.4, 0.9369], ["O", 0.9249, 0.6482, 0.8652], ["O", 0.0732, 0.8261, 0.8315], ["Si", 0.2051, 0.4953, 0.9153], ["O", 0.8754, 0.9768, 0.5697], ["O", 0.9727, 0.7835, 0.9601], ["O", 0.3984, 0.5621, 0.6796], ["O", 0.6963, 0.27, 0.4812], ["Si", 0.5425, 0.7694, 0.9003], ["O", 0.6912, 0.3827, 0.5763], ["O", 0.0778, 0.2731, 0.8161], ["O", 0.8322, 0.4976, 0.7727], ["O", 0.2017, 0.9101, 0.6357], ["O", 0.1084, 0.5558, 0.5557], ["O", 0.9935, 0.0254, 0.95], ["Si", 0.7737, 0.1883, 0.7649], ["Si", 0.7431, 0.6927, 0.6547], ["O", 0.7313, 0.0477, 0.8638], ["Si", 0.9701, 0.5537, 0.7682], ["O", 0.6858, 0.581, 0.6286], ["Si", 0.9406, 0.1068, 0.5815], ["Si", 0.6771, 0.7395, 0.5329], ["O", 0.6125, 0.8725, 0.5458], ["Si", 0.9957, 0.6058, 0.6784], ["O", 0.4863, 0.4578, 0.6098], ["O", 0.5425, 0.735, 0.9507], ["Si", 0.8219, 0.7911, 0.7728], ["Si", 0.4122, 0.5487, 0.866], ["Be", 0.6129, 0.3737, 0.4976], ["O", 0.8202, 0.8761, 0.8149], ["O", 0.6267, 0.1174, 0.9847], ["O", 0.3036, 0.2453, 0.5418], ["O", 0.0777, 0.1695, 0.8903], ["O", 0.0665, 0.738, 0.6756], ["O", 0.681, 0.7278, 0.4807], ["Si", 0.6978, 0.2362, 0.5895], ["O", 0.0729, 0.556, 0.9214], ["Si", 0.3806, 0.4498, 0.6475]]}, "structure_after_r2scan": {"lattice_angstrom": [[10.88, 0.0, 0.0], [0.0, 10.88, 0.0], [0.0, 0.0, 31.12]], "sites_fractional": [["Si", 0.9745, 0.9607, 0.4373], ["Si", 0.2476, 0.2451, 0.4348], ["Si", 0.9917, 0.4742, 0.434], ["Si", 0.2721, 0.7643, 0.4431], ["Si", 0.4771, 0.9734, 0.4421], ["Si", 0.7738, 0.2814, 0.4379], ["Si", 0.5209, 0.4927, 0.4258], ["Si", 0.756, 0.7685, 0.4369], ["Si", 0.1282, 0.3707, 0.39], ["Si", 0.372, 0.1123, 0.3956], ["Si", 0.1265, 0.8633, 0.396], ["Si", 0.3751, 0.6256, 0.3962], ["Si", 0.6357, 0.3613, 0.3857], ["Si", 0.8748, 0.1214, 0.3988], ["Si", 0.6193, 0.8774, 0.3943], ["Si", 0.8723, 0.622, 0.3969], ["Si", 0.9968, 0.2435, 0.3502], ["Si", 0.2456, 0.994, 0.3504], ["Si", 0.998, 0.7447, 0.3508], ["Si", 0.2522, 0.5014, 0.3496], ["Si", 0.4936, 0.2401, 0.3491], ["Si", 0.7486, 0.0028, 0.3512], ["Si", 0.4995, 0.7494, 0.35], ["Si", 0.7531, 0.504, 0.3482], ["Si", 0.125, 0.125, 0.3059], ["Si", 0.375, 0.375, 0.3059], ["Si", 0.125, 0.625, 0.3059], ["Si", 0.375, 0.875, 0.3059], ["Si", 0.625, 0.125, 0.3059], ["Si", 0.875, 0.375, 0.3059], ["Si", 0.625, 0.625, 0.3059], ["Si", 0.875, 0.875, 0.3059], ["Si", 0.0, 0.0, 0.2622], ["Si", 0.25, 0.25, 0.2622], ["Si", 0.0, 0.5, 0.2622], ["Si", 0.25, 0.75, 0.2622], ["Si", 0.5, 0.0, 0.2622], ["Si", 0.75, 0.25, 0.2622], ["Si", 0.5, 0.5, 0.2622], ["Si", 0.75, 0.75, 0.2622], ["Si", 0.125, 0.375, 0.2185], ["Si", 0.375, 0.125, 0.2185], ["Si", 0.125, 0.875, 0.2185], ["Si", 0.375, 0.625, 0.2185], ["Si", 0.625, 0.375, 0.2185], ["Si", 0.875, 0.125, 0.2185], ["Si", 0.625, 0.875, 0.2185], ["Si", 0.875, 0.625, 0.2185], ["Si", 0.0, 0.25, 0.1748], ["Si", 0.25, 0.0, 0.1748], ["Si", 0.0, 0.75, 0.1748], ["Si", 0.25, 0.5, 0.1748], ["Si", 0.5, 0.25, 0.1748], ["Si", 0.75, 0.0, 0.1748], ["Si", 0.5, 0.75, 0.1748], ["Si", 0.75, 0.5, 0.1748], ["Si", 0.125, 0.125, 0.1311], ["Si", 0.375, 0.375, 0.1311], ["Si", 0.125, 0.625, 0.1311], ["Si", 0.375, 0.875, 0.1311], ["Si", 0.625, 0.125, 0.1311], ["Si", 0.875, 0.375, 0.1311], ["Si", 0.625, 0.625, 0.1311], ["Si", 0.875, 0.875, 0.1311], ["Si", 0.0006, 0.0017, 0.0876], ["Si", 0.2489, 0.2512, 0.0871], ["Si", 0.9889, 0.51, 0.0888], ["Si", 0.2537, 0.7513, 0.087], ["Si", 0.4955, 0.0033, 0.088], ["Si", 0.7482, 0.2536, 0.0867], ["Si", 0.5072, 0.4968, 0.0851], ["Si", 0.7505, 0.7461, 0.0855], ["Si", 0.1198, 0.3865, 0.0497], ["Si", 0.3752, 0.1292, 0.0418], ["Si", 0.1305, 0.8836, 0.0442], ["Si", 0.3857, 0.629, 0.0425], ["Si", 0.6367, 0.3806, 0.0381], ["Si", 0.8766, 0.1269, 0.0442], ["Si", 0.6199, 0.8759, 0.0455], ["Si", 0.8626, 0.6162, 0.0375], ["Si", 0.9841, 0.2801, 0.0063], ["Si", 0.2736, 0.986, 0.9981], ["Si", 0.0227, 0.7309, 0.0081], ["Si", 0.2291, 0.5254, 0.0072], ["Si", 0.5282, 0.2269, 0.0006], ["Si", 0.7262, 0.0186, 0.0048], ["Si", 0.4805, 0.7817, 0.9978], ["Si", 0.7764, 0.4667, 0.9765], ["Si", 0.9434, 0.5398, 0.8997], ["O", 0.708, 0.7151, 0.7783], ["O", 0.2709, 0.4682, 0.9604], ["O", 0.6944, 0.0266, 0.677], ["O", 0.0303, 0.0959, 0.623], ["Si", 0.1766, 0.5681, 0.5074], ["O", 0.5064, 0.0733, 0.8404], ["O", 0.4539, 0.3561, 0.7574], ["Be", 0.5039, 0.6194, 0.7112], ["O", 0.955, 0.3996, 0.8783], ["Be", 0.5704, 0.8065, 0.7707], ["O", 0.8315, 0.8805, 0.7285], ["Si", 0.5593, 0.3488, 0.918], ["O", 0.1952, 0.3779, 0.8837], ["O", 0.4646, 0.7301, 0.7442], ["O", 0.6128, 0.4935, 0.8033], ["O", 0.2589, 0.458, 0.6206], ["O", 0.4481, 0.887, 0.8901], ["O", 0.2232, 0.6908, 0.6134], ["O", 0.8879, 0.3753, 0.4488], ["Si", 0.1613, 0.557, 0.6044], ["Si", 0.102, 0.1226, 0.9394], ["Be", 0.9848, 0.7805, 0.8652], ["Si", 0.6316, 0.1477, 0.8492], ["O", 0.8125, 0.808, 0.6268], ["O", 0.3538, 0.3167, 0.4626], ["O", 0.7762, 0.9395, 0.9621], ["O", 0.374, 0.8692, 0.4569], ["O", 0.04, 0.5421, 0.7208], ["O", 0.5102, 0.1616, 0.7059], ["O", 0.4782, 0.2747, 0.9532], ["O", 0.6761, 0.8231, 0.881], ["O", 0.9604, 0.7216, 0.7724], ["O", 0.4492, 0.8557, 0.8059], ["O", 0.296, 0.9265, 0.7423], ["Si", 0.884, 0.8431, 0.5831], ["O", 0.373, 0.88, 0.9841], ["O", 0.3034, 0.1788, 0.7435], ["Si", 0.2206, 0.0574, 0.7398], ["O", 0.0872, 0.2384, 0.9706], ["Si", 0.3061, 0.1234, 0.5665], ["O", 0.6526, 0.7814, 0.6828], ["O", 0.732, 0.2341, 0.7174], ["O", 0.1518, 0.075, 0.6943], ["O", 0.6351, 0.2328, 0.6364], ["O", 0.0324, 0.9862, 0.4849], ["Be", 0.2459, 0.5802, 0.7993], ["O", 0.5155, 0.6614, 0.8696], ["O", 0.6121, 0.6288, 0.554], ["O", 0.0708, 0.5161, 0.476], ["O", 0.1521, 0.185, 0.4697], ["Si", 0.355, 0.8095, 0.7663], ["O", 0.0372, 0.5423, 0.6344], ["O", 0.2755, 0.987, 0.8401], ["O", 0.1209, 0.0495, 0.7803], ["O", 0.2172, 0.7013, 0.4873], ["O", 0.9033, 0.8873, 0.8914], ["Si", 0.0716, 0.3076, 0.8668], ["O", 0.6761, 0.2017, 0.802], ["O", 0.8644, 0.8652, 0.4499], ["O", 0.9065, 0.1619, 0.7718], ["O", 0.435, 0.0515, 0.5637], ["Si", 0.1035, 0.0973, 0.508], ["O", 0.292, 0.5964, 0.8882], ["O", 0.6506, 0.1348, 0.5572], ["O", 0.4686, 0.4302, 0.8878], ["O", 0.1351, 0.638, 0.9964], ["O", 0.2101, 0.0402, 0.5385], ["Si", 0.6173, 0.519, 0.5907], ["Si", 0.7773, 0.9143, 0.8631], ["Be", 0.1519, 0.9588, 0.8222], ["O", 0.3007, 0.4885, 0.513], ["O", 0.5362, 0.0331, 0.4861], ["Be", 0.0368, 0.1682, 0.7904], ["O", 0.8194, 0.7614, 0.5463], ["O", 0.6208, 0.2546, 0.8833], ["O", 0.856, 0.6388, 0.6845], ["Si", 0.6959, 0.5587, 0.7681], ["Si", 0.4098, 0.2648, 0.7213], ["O", 0.2668, 0.1382, 0.6168], ["Si", 0.365, 0.3541, 0.5139], ["Si", 0.4153, 0.9565, 0.8458], ["O", 0.5772, 0.4956, 0.4721], ["O", 0.6118, 0.926, 0.7499], ["O", 0.5033, 0.3461, 0.528], ["O", 0.6279, 0.5564, 0.7228], ["O", 0.0267, 0.8101, 0.5907], ["O", 0.0094, 0.1676, 0.54], ["O", 0.099, 0.5667, 0.8009], ["O", 0.3767, 0.3362, 0.677], ["Si", 0.6932, 0.9075, 0.7077], ["Si", 0.9115, 0.9101, 0.9447], ["O", 0.8423, 0.2207, 0.5961], ["O", 0.8769, 0.3531, 0.9803], ["Si", 0.1627, 0.062, 0.6426], ["Be", 0.4843, 0.4498, 0.7896], ["Si", 0.1293, 0.7962, 0.6281], ["O", 0.3733, 0.5251, 0.8149], ["O", 0.244, 0.7209, 0.7832], ["Si", 0.6396, 0.1647, 0.6818], ["O", 0.2259, 0.0473, 0.9518], ["O", 0.8431, 0.552, 0.9375], ["Be", 0.1018, 0.732, 0.8008], ["Si", 0.5621, 0.0259, 0.5379], ["O", 0.6617, 0.4265, 0.9425], ["O", 0.9319, 0.6526, 0.8656], ["O", 0.0812, 0.8357, 0.8337], ["Si", 0.208, 0.4971, 0.9146], ["O", 0.8724, 0.9875, 0.5727], ["O", 0.9762, 0.7882, 0.9611], ["O", 0.4047, 0.5754, 0.6816], ["O", 0.6946, 0.2722, 0.4809], ["Si", 0.5445, 0.7775, 0.9003], ["O", 0.6903, 0.3931, 0.5758], ["O", 0.0733, 0.2757, 0.8169], ["O", 0.8432, 0.5122, 0.7723], ["O", 0.2021, 0.9208, 0.6351], ["O", 0.1165, 0.5609, 0.5551], ["O", 0.991, 0.0303, 0.9509], ["Si", 0.7727, 0.2, 0.7645], ["Si", 0.75, 0.6999, 0.6547], ["O", 0.7392, 0.0555, 0.8656], ["Si", 0.9812, 0.5679, 0.7676], ["O", 0.6918, 0.5884, 0.6289], ["Si", 0.9394, 0.1176, 0.5825], ["Si", 0.6749, 0.7516, 0.5324], ["O", 0.61, 0.8834, 0.5462], ["Si", 0.0011, 0.617, 0.6773], ["O", 0.4902, 0.4717, 0.6113], ["O", 0.5431, 0.743, 0.9506], ["Si", 0.8322, 0.8041, 0.7727], ["Si", 0.418, 0.5521, 0.8655], ["Be", 0.6054, 0.3706, 0.4964], ["O", 0.8276, 0.8879, 0.8151], ["O", 0.6279, 0.1188, 0.9861], ["O", 0.2926, 0.2586, 0.5451], ["O", 0.0784, 0.1713, 0.8909], ["O", 0.0678, 0.7506, 0.6737], ["O", 0.678, 0.7353, 0.4806], ["Si", 0.6977, 0.2463, 0.5886], ["O", 0.0775, 0.5596, 0.9213], ["Si", 0.3859, 0.4634, 0.649]]}, "definitions": "The barrier for holes is the channel's valence edge less the insulator's, and that for electrons is the insulator's conduction edge less the channel's. By our own rule, the glass's valence edge passes over one filled level for every 20 anions, which in oxides usually puts it 0.2 to 0.7 eV under the highest, and with nitrogen can put it further. Its conduction edge passes over up to as many empty levels that are spread over fewer than ten atoms.", "run_times": ["r²SCAN and HSE06 on the channel's crystal in our DFT code (8 atoms): 26 s on 16 vCPUs (Intel Xeon).", "melt, quench and vibrations of the glass with PET-MAD, 6 runs (126 atoms): 2,245 to 2,468 s each on 4 vCPUs (AMD EPYC).", "r²SCAN relaxation of the glass in our DFT code, 6 runs (126 atoms): 110 to 371 s each on 16 vCPUs (AMD EPYC).", "levels of the glass in our DFT code, once with HSE06 and twice with dielectric-dependent PBE0, 6 runs (126 atoms): 200 to 376 s each on 16 vCPUs (AMD EPYC, Intel Xeon).", "melt and quench of the insulator on the channel with PET-MAD, 10 runs (230 atoms): 702 to 1,488 s each on 16 vCPUs (AMD EPYC, Intel Xeon).", "r²SCAN relaxation of the stack in our DFT code, 10 runs (230 atoms): 87 to 315 s each on 16 vCPUs (AMD EPYC, Intel Xeon)."]}